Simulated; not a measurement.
{"fragment": "Al(N(CH3)2)3", "formula": "AlC6H18N3", "covered_by": "Al*, 31 in the cell, or 15.3 a nm²", "face": "Al₃Sc(111)", "about": "Part of a network of reactions for the thermal atomic layer deposition of Al3Sc on itself. The slab was cut from the crystal at rev-vdW-DF2's lattice (a = 4.094 Å), and is 7.3 Å thick, with its lowest 50% of atoms held and Al and Sc outermost. In rev-vdW-DF2 it had the lowest surface energy of 9 endings of 5 low-index faces that aren't polar, each in its smallest cell, at chemical potentials midway between those of the film's equilibria with its two neighbouring solids. In rev-vdW-DF2's tests of this slab with Cl, CO and an adatom, a finer k-mesh than the energies' moved an energy of adsorption by up to 0.03 eV (2.3%), a wider cell (where the site was the same) by 0.04 eV (2.8%), and more held layers by 0.11 eV (7.6%), where the percentages are of those energies' mean size.", "method": "Plane-wave PAW DFT in our DFT code. rev-vdW-DF2 made the structures and vibrations, from starts that learned potentials proposed, and r²SCAN+rVV10, optB88-vdW and RPBE are single points on those structures. optB88-vdW is close kin to rev-vdW-DF2, so their agreement shows little. RPBE has no dispersion, so it binds large fragments too weakly, to the slab and to each other. A star marks what is adsorbed. Energies are electronic, with no zero-point energy unless they say so. PET-MAD ran with D3 dispersion. The slab is Al84Sc28, with its lowest 56 atoms held, in a cell of 2.03 nm² by 30 Å, with a dipole correction. Its k-mesh is 2×2 shifted for structures and 2×2 shifted for energies, which are extrapolated from a Gaussian smearing of 0.2 eV. Each energy had a search for lower electronic states. rev-vdW-DF2's also tested for a magnet, and the other methods have spin only where it found one. In a bond or a structure the slab's atoms are marked (s) and the layer's (l), and z is from the slab's highest atom under the layer alone. Atoms count as bonded within 1.22 times the sum of their covalent radii plus 0.1 Å, and hollows of different stacking aren't told apart. Wavenumbers are with the slab held still, so by the reduced mass the stretch of a bond to one of its atoms is too low, by up to about half where that atom is much the lighter. The layer is held still too, so the stretch of a heavy atom's bond to one of its light atoms can be several times too low. The layer serves as the surface. Its atoms stay near their places in the lowest arrangement found in which all touch the slab, and none of the slab's moves by over about 1.8 Å. Each energy is taken against that layer alone. Whatever the equation names is added to the whole layer. Whether such a layer would form, or last at a process's temperature, isn't tested here.", "the_layer_alone_in_rev-vdW-DF2": {"copies_by_their_bonds": {"Al to 2 Al and 1 Sc": 12, "Al to 2 Al": 6, "Al to 1 Al": 6, "Al to 1 Al and 1 Sc": 6, "Al to 1 Sc": 1}, "contacts_of_bonding_length_between_copies": {"Al–Al": 93}}, "known_errors": ["Against 9 binding energies of H, O and small molecules on Ru, Rh and Ir, derived from measurements, the mean absolute error was 0.33 eV (29% of the mean size) in rev-vdW-DF2, 0.49 (43%) in r²SCAN+rVV10, 0.33 (29%) in optB88-vdW and 0.29 (25%) in RPBE. In rev-vdW-DF2, all of them were too strong. RPBE's error is mostly that of NH₃ and two alkanes, which it binds too weakly or not at all. In rev-vdW-DF2, 7 differences between them of over 0.2 eV (0.61 on average) were 25% off, and 100% had the right sign. So rev-vdW-DF2 missed our pass mark (0.2 eV and 25%, with differences under 50% off and 85% right in sign). Trends between faces are barely tested. No measured case had a halogen, a precursor or a large ligand, or was on Mo or a compound.", "In all 26 whole reactions that were checked against tabulated enthalpies (of metal halides, carbonyls and RuO₄), all four methods put the way from the gaseous precursor to the film too far uphill, by a mean 1.6 to 1.9 eV a molecule (47% to 57% of the mean size). Their spread doesn't show this error, and how it's shared among the steps is unknown.", "That check is of clean faces. Among spectators only two values were checked, water's binding among O on Ru and CO's barrier to burning among O on Rh (with 0.44 of a layer, against the measured 0.5), and the mean absolute error was 0.18 eV (20% of the mean size) in rev-vdW-DF2, 0.33 (37%) in r²SCAN+rVV10, 0.18 (21%) in optB88-vdW and 0.27 (30%) in RPBE. These are too few for a pass.", "A lower arrangement may exist. A fragment that is no step's reactant has seldom had such a start.", "Of 161 random states and tops on covered faces, a search twice as long from another seed found one lower by over 0.1 eV for 29 (18%), by 1.12 eV at most, and only a higher one for 25. It found one for 1 of the 2 that had none.", "In 14 random cases with no spin in the narrower cells, VASP's r²SCAN+rVV10 gave the saddles' heights over their two ends within 0.008 eV of this program's on average (1.0% of their mean size), and 0.04 eV at worst."], "search": "The learned potential PET-MAD relaxed 112 starts, and then 96 changes to the lowest. The starts brought the free molecule down onto the layer, and as that could bond its centre to the surface, 72 more were docked. Another learned potential relaxed the lowest again, with more starts. DFT relaxed 4 of the proposed structures.", "reaction": "Al(N(CH3)2)3(g) → Al(N(CH3)2)3*", "its_energy_eV": {"covered": {"rev-vdW-DF2": -2.61, "r²SCAN+rVV10": -2.54, "optB88-vdW": -2.81, "RPBE": -1.0, "range": "1.81 eV, 81% of their mean size (0.27 eV without RPBE)", "signs": "agree"}, "clean": {"rev-vdW-DF2": -2.03, "r²SCAN+rVV10": -2.13, "optB88-vdW": -2.14, "RPBE": -0.32}}, "rise_from_the_clean_face_eV": {"rev-vdW-DF2": -0.57, "r²SCAN+rVV10": -0.41, "optB88-vdW": -0.68, "RPBE": -0.68, "range": "0.27 eV, 46% of their mean size (0.27 eV without RPBE)", "signs": "agree"}, "in_rev-vdW-DF2": {"bonded": "Al to 3 Al; N to 1 Al (×2)", "bonded_on_the_clean_face": "Al to 2 Al and 1 Sc; N to 1 Sc; N to 1 Al", "bonds_to_the_slab_Å": {"Al1–Al(l)": [2.74, 2.87, 2.87], "N15–Al(l)": [1.97], "N24–Al(l)": [1.99]}, "own_bonds_Å": {"Al1–N6": 1.81, "C2–N6": 1.45, "N6–C7": 1.45, "Al1–N15": 1.99, "C11–N15": 1.49, "N15–C16": 1.48, "Al1–N24": 1.98, "C20–N24": 1.48, "N24–C25": 1.49}, "bader_charge_e": -0.69, "bader_charges_e": {"Al1": 1.92, "C2": 0.36, "N6": -1.4, "C7": 0.36, "C11": 0.28, "N15": -1.52, "C16": 0.3, "C20": 0.3, "N24": -1.51, "C25": 0.28}, "work_function_eV": {"the_layer_alone": 4.22, "with_it": 3.63}, "structure_Å": "Al1 0.00 0.00 4.96; C2 0.77 0.54 7.62; H3 -0.19 0.01 7.75; H4 1.54 -0.05 8.17; H5 0.69 1.51 8.14; N6 1.10 0.69 6.21; C7 2.37 1.37 6.03; H8 2.36 2.39 6.48; H9 2.59 1.49 4.96; H10 3.21 0.82 6.49; C11 1.25 -2.42 5.76; H12 1.39 -3.51 5.61; H13 1.28 -2.20 6.84; H14 2.10 -1.90 5.28; N15 -0.04 -1.98 5.16; C16 -1.14 -2.70 5.85; H17 -1.23 -2.38 6.90; H18 -0.94 -3.79 5.84; H19 -2.09 -2.54 5.33; C20 -2.92 0.13 5.93; H21 -3.19 -0.84 5.48; H22 -2.64 -0.03 6.99; H23 -3.82 0.77 5.90; N24 -1.82 0.77 5.17; C25 -1.66 2.16 5.68; H26 -1.44 2.16 6.76; H27 -0.82 2.66 5.17; H28 -2.58 2.74 5.49; Al(l) -0.06 -2.28 3.21; Al(l) 0.41 0.56 2.31; Al(l) -2.15 0.73 3.21"}, "doubts": ["Some of these results are doubtful; see the notes after them."], "notes_on_the_results": {"doubts": ["Al(N(CH3)2)3* moves an atom of the slab or the layer by 0.89 Å, so it doesn't simply lie on the face as that was cut."]}, "run_times": ["a search for a fragment's layers with the learned potential PET-MAD (147 atoms): 6,110 s on 16 vCPUs (AMD EPYC).", "anneals by molecular dynamics, and relaxations with a learned potential, and not DFT, 2 runs (143 to 144 atoms): 109 to 143 s each on one shared H100.", "relaxations with a learned potential, and not DFT, 3 runs (143 to 171 atoms): 2 to 39 s each on one shared H100.", "rev-vdW-DF2 relaxation of a slab in our DFT code, 12 runs (143 to 171 atoms): 79 to 729 s each on 16 vCPUs (AMD EPYC, Intel Xeon).", "rev-vdW-DF2 single point on a slab in our DFT code, with a search for lower electronic states, 4 runs (143 to 171 atoms): 38 to 552 s each on 16 vCPUs (AMD EPYC, Intel Xeon).", "a search for a fragment's poses with the learned potential PET-MAD (171 atoms): 2,378 s on 16 vCPUs (AMD EPYC).", "r²SCAN+rVV10 single point on a slab in our DFT code, with a search for lower electronic states, 2 runs (143 to 171 atoms): 131 to 173 s each on 16 vCPUs (AMD EPYC).", "optB88-vdW single point on a slab in our DFT code, with a search for lower electronic states, 2 runs (143 to 171 atoms): 145 to 146 s each on 16 vCPUs (Intel Xeon).", "RPBE single point on a slab in our DFT code, with a search for lower electronic states, 2 runs (143 to 171 atoms): 59 to 101 s each on 16 vCPUs (Intel Xeon).", "rev-vdW-DF2 force constants of an adsorbate by finite differences in our DFT code, 5 runs (171 atoms): 784 to 3,079 s each on 16 vCPUs (AMD EPYC, Intel Xeon)."]}